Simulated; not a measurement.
{"formula": "ErCmS3", "space_group": "Cmcm", "property": "refractive index and optical absorption", "method": {"name": "r²SCAN by independent particles, moved to HSE06's gap, without excitons, local fields, phonons or spin–orbit coupling", "program": "our DFT code", "known_error": "We have no test on magnets or with 4f electrons held in the core, and in our tests on 54 other crystals with direct gaps over 1.2 eV, it missed the refractive index measured below the gap by 3% on average."}, "notes": ["The onsets share the error of HSE06's gap. We have no test on such magnets, and in our tests on four magnetic dioxides of actinides HSE06 missed the measured gap by 0.3 eV on average.", "The remaining notes are on the crystal's structure and ground state.", "Nearly all the compounds of Cm from which the hull is built are copies of like elements' compounds, so a missing competing phase is likelier than usual.", "Er is calculated as trivalent, with its 4f electrons held in the core, so their moment and levels are left out. Its PAW file is pslibrary's, regenerated with an added f projector that was set by agreement with VASP.", "The gap in r²SCAN is typically 20 to 30% too narrow, by our tests.", "The ground state's values with spin–orbit coupling are our DFT code's without it, plus the changes that VASP finds in r²SCAN, since our DFT code can't add it with our PAW files that hold 4f electrons in the core.", "r²SCAN can choose the wrong magnetic order, or give one to a crystal that really has none."], "caution": "Some of these results are doubtful; see the notes after them.", "values": {"refractive_index_at_long_wavelengths": 2.59, "electronic_permittivity": 6.72, "refractive_index_at_589_nm": 2.8, "refractive_index_at_589_nm_by_polarisation": {"along a": 2.87, "along b": 2.78, "along c": 2.74}, "birefringence_at_long_wavelengths": 0.103, "birefringence_at_589_nm": 0.139, "abbe_number": null, "onset_of_direct_absorption_at_1_per_μm_eV": 2.61, "onset_above_band_gap_eV": 1.0, "onset_of_direct_absorption_at_10_per_μm_eV": 3.15, "direct_absorption_at_589_nm_per_μm": 0.032, "efficiency_of_an_ideal_solar_cell_0.5_μm_thick_by_direct_absorption_percent": 7.4}, "structure": {"cell": {"a": 3.848, "b": 12.576, "c": 9.51}, "sites": [["Er", "4a", 0, 0, 0], ["Cm", "4c", 0, 0.2517, 0.25], ["S", "4c", 0, 0.9085, 0.25], ["S", "8f", 0, 0.3568, 0.5666]], "relaxed_in": "r²SCAN", "starting_structure": "a guess, made by putting other elements into another crystal's structure, with its cell estimated from like compounds, by learned potentials and a fit to DFT's volumes"}, "ground_state": {"method": "r²SCAN", "program": "our DFT code", "energy_above_hull_meV_per_atom": 5, "magnetic_order_without_4f_moments": "antiferromagnetic"}, "notes_on_the_results": {"notes": ["Every transition is moved up by 0.48 eV, which makes the least direct gap 2.05 eV, as in HSE06. The band gap in HSE06 is 1.61 eV, and without phonons nothing is absorbed between the two.", "The transition across r²SCAN's least direct gap is forbidden or nearly so: its Kane energy 2|p|²/m is under 0.01 eV. The first transition at that point whose mean Kane energy is 1 eV or more lies 1.90 eV higher.", "Direct absorption that is under 1 per μm, but can still matter in a thick piece, begins at the least direct gap of 2.05 eV.", "Some polarisation reaches 1 per μm at 2.49 eV, and at 2.66 eV all of them do, a spread of 0.17 eV. By axis, it is first reached at 2.66 eV along a, 2.49 eV along b and 2.52 eV along c.", "Up to 9 eV, the mean ε₂, smoothed by 0.1 eV, has a peak of 9.5 at 5.6 eV.", "Light of 589 nm lies above the direct gap, so the index there is the real part of a complex one, which we haven't tested and which can change fast with the wavelength. The mean index rises by 0.2228 from 656 to 486 nm, for an Abbe number of 8.1, which doesn't count, since the crystal absorbs at or near those wavelengths.", "Sunlight (AM1.5G) offers 25.2 mA/cm² above the band gap of 1.61 eV, of which a film 500 nm thick on a mirror, with no reflection at its front, absorbs 6.3 by direct transitions. With only the radiative loss of a perfect absorber with that gap, a film's efficiency would be 7.4%. With so indirect a gap a real film also absorbs with a phonon's help, as silicon does, and could be far more efficient.", "In a magnet one shift for all transitions is crude, and those within an ion's own shell, which colour many such crystals, are missing. If p, d or f levels of Cm form a band edge, spin–orbit coupling mixes them, which can brighten a weak or forbidden transition, though not one that parity forbids, and can shrink the spread between polarisations. The 4f electrons of Er are held in the core, so every transition from or to them is missing, and the real crystal can absorb light below these onsets. r²SCAN misplaces the f levels of Cm, so the transitions from or to them are unreliable."]}, "run_times": {"this_property": ["Our DFT code, HSE06 single point with band energies (20 atoms, 20 k-points, bands at 4 k-points, spin-polarised): 16 min on 16 vCPUs (Intel Xeon).", "Our DFT code, PBEsol+U single point (20 atoms, 6 k-points, spin-polarised): 17 s on 4 vCPUs (Intel Xeon).", "Our DFT code, HSE06 single point (20 atoms, 20 k-points, spin-polarised): 7.5 min on 16 vCPUs (Intel Xeon).", "Our DFT code, r²SCAN single point with independent-particle optics, 2 runs (20 atoms, 96 k-points, spin-polarised): 74 s (1 k-point for the optics, 102 empty bands) and 51 min (154 empty bands, k·p interpolation between the k-points) on 16 vCPUs (Intel Xeon).", "Together these used 20 vCPU-hours."]}}